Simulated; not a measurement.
{"material": "amorphous Ge₆₀Bi₃₄Si₆ oxide", "family": "optical oxide films and glasses", "design": {"base": "Ge", "second": "Si", "second_percent": 6, "third": "Bi", "third_percent": 34, "fourth": null, "fourth_percent": 0}, "nominal_atomic_percent": {"Bi": 12.01, "Ge": 21.2, "O": 64.66, "Si": 2.12}, "method": "One cell of this glass, which learned potentials quenched from the melt and DFT then relaxed. One cell's values scatter about the glass's. Springs kept the hot anions from pairing. So fast a quench leaves more disorder than a real glass has, and the composition may really crystallise or unmix. VASP then calculated the cells in r²SCAN+rVV10 at one k-point, without spin. A cell counts as relaxed if no force is over 0.15 eV/Å. A learned potential proposes how the ions follow a strain or a field, and directions in which it slides are pinned. That can leave one cell's modulus a fifth too high. The moduli are Voigt's averages, an upper bound. Neighbours are counted within 1.32 times the cation's usual distance to its three nearest anions, and their means are over the cations. The mean bond length averages each kind of bond's median. The formation energy is from the elements' crystals and molecules, whose runs had their own cutoff and k-meshes, with no correction. The electrons' responses are plain r²SCAN's. ε∞ and the Born charges are from our DFT code, by perturbation theory on a 3×3×3 mesh, and the ions' part of κ from its r²SCAN+rVV10 forces at one k-point. For the charges and the ions' part, our DFT code first relaxed each cell's atoms and volume again, in r²SCAN+rVV10. ε∞, the other values and any relaxed structure shown are of the cells as VASP had relaxed them. The spectrum is VASP's, of independent electrons on a 2×2×2 mesh, with the empty bands raised by HSE06's shift. Tauc's line is fitted where α is 30,000 to 200,000 per cm, and no gap is given where it ends well below the cells' lowest transitions. The index is at 633 nm, from our DFT code's ε∞, with that spectrum's dispersion.", "check_against_measurements": {"summary": "Against measurements on dense films and bulk glasses of oxides and oxynitrides, this method's mean error, and its root-mean-square error in a change, were: density 1% low and 5% (45 cases); Young's modulus 18% low and 21% (29 cases); index 1% high and 3% (34 cases); dielectric constant κ 3% low and 37% (76 cases); Tauc gap 13% low and 23% (31 cases, and 1 with no value). Over amorphous materials of all sorts, they were 1% high and 2% for 50 bond lengths, and 1% high and 13% for 53 coordination numbers. No formation energy or thermal conductivity was compared. Those cases had ε∞, the Born charges and the forces from VASP, so the index and κ with our DFT code's haven't been compared with measurements.", "properties": {"density": {"bar": "met", "least_change_taken_as_resolved": "12%"}, "Young's modulus": {"bar": "missed, with an error in a change of 21% (23% among films), against a bar of 11% and 64% for predicting no change", "least_change_taken_as_resolved": "26%"}, "refractive index": {"bar": "missed, with an error in a change of 4.1% among films, against a bar of 3.5% and 19% for predicting no change", "least_change_taken_as_resolved": "7%"}, "dielectric constant κ": {"bar": "missed, with an error in a change of 37% (45% among films), against a bar of 15% and 90% for predicting no change", "least_change_taken_as_resolved": "57%"}, "Tauc gap": {"bar": "missed, with an error in a change of 23%, against a bar of 9% and 39% for predicting no change", "least_change_taken_as_resolved": "26%"}, "mean bond length": {"bar": "missed, with an error in a change of 2.7% among films, against a bar of 2% and 22% for predicting no change", "least_change_taken_as_resolved": "4%"}, "mean coordination number": {"bar": "missed, with an error in a change of 13% (15% among films), against a bar of 10% and 69% for predicting no change", "least_change_taken_as_resolved": "17%"}}}, "atoms_in_the_cell": {"Bi": 12, "Ge": 21, "O": 64, "Si": 2}, "density_g_per_cm3": 5.967, "youngs_modulus_gpa": 53.111, "mean_coordination": 4.657, "mean_bond_length_angstrom": 1.993, "formation_energy_ev_per_atom": -1.705, "static_dielectric_constant": 15.43, "refractive_index": 1.99, "tauc_gap_ev": 4.197, "bulk_modulus_gpa": 44.147, "shear_modulus_gpa": 20.435, "electronic_dielectric_constant": 3.805, "hse06_gap_between_levels_at_gamma_ev": 4.068, "failures": [], "structure_from_the_learned_potential": {"cubic_cell_side_angstrom": 11.305, "positions_angstrom": {"Bi": [[7.594, 5.799, 0.861], [10.77, 6.76, 3.985], [5.86, 9.096, 6.689], [8.621, 3.848, 6.128], [1.878, 4.05, 5.786], [3.491, 10.521, 9.163], [6.696, 0.987, 7.603], [8.044, 0.94, 0.346], [9.296, 9.875, 5.385], [0.468, 0.777, 8.025], [2.662, 8.576, 2.4], [1.904, 9.095, 5.784]], "Ge": [[8.169, 6.952, 8.532], [1.231, 7.937, 9.972], [4.93, 10.49, 3.628], [9.022, 8.819, 1.776], [11.145, 3.76, 2.343], [5.391, 6.661, 3.433], [9.004, 1.782, 3.645], [8.952, 10.295, 8.699], [11.131, 6.887, 7.264], [3.037, 5.625, 10.73], [11.202, 10.005, 11.133], [5.111, 7.718, 9.725], [1.488, 1.484, 0.68], [0.551, 0.829, 4.698], [0.224, 4.012, 10.568], [6.046, 8.735, 0.996], [8.577, 3.878, 9.564], [5.023, 3.96, 6.077], [3.719, 3.24, 8.758], [4.713, 1.895, 0.016], [3.68, 1.957, 3.91]], "O": [[1.239, 5.4, 10.295], [10.842, 8.157, 6.044], [10.458, 0.756, 3.648], [5.96, 0.734, 0.234], [6.074, 6.733, 5.026], [1.229, 8.102, 3.875], [8.447, 1.811, 5.306], [3.224, 1.346, 0.77], [10.145, 10.776, 7.425], [2.595, 7.405, 10.928], [10.15, 10.867, 10.0], [7.774, 0.225, 9.298], [3.769, 7.193, 3.486], [0.662, 4.922, 3.302], [3.293, 9.897, 4.111], [1.141, 7.419, 8.288], [5.5, 5.051, 2.737], [6.503, 7.5, 2.365], [8.068, 5.617, 9.848], [3.746, 5.119, 5.778], [7.649, 10.374, 7.108], [4.476, 6.081, 9.761], [6.411, 7.266, 11.222], [2.122, 1.201, 4.06], [4.879, 9.589, 2.101], [5.187, 3.358, 0.87], [8.67, 5.88, 4.726], [7.865, 1.257, 2.499], [3.988, 8.56, 8.538], [5.068, 10.915, 7.65], [10.627, 4.318, 0.753], [10.332, 3.782, 9.325], [9.016, 8.534, 8.905], [5.12, 3.707, 7.818], [6.609, 3.939, 5.429], [3.37, 5.354, 1.164], [9.135, 7.146, 1.248], [0.3, 1.824, 6.12], [1.351, 9.715, 9.812], [1.042, 11.124, 0.663], [11.207, 8.187, 11.097], [9.797, 6.203, 8.077], [7.994, 3.147, 8.102], [6.534, 7.822, 8.632], [7.557, 9.638, 1.124], [7.988, 3.106, 10.99], [0.814, 2.337, 2.041], [3.458, 3.399, 2.957], [0.95, 2.386, 10.571], [9.67, 3.394, 3.255], [3.317, 3.891, 10.304], [4.169, 2.448, 5.522], [7.994, 8.194, 5.985], [2.277, 3.157, 7.772], [9.308, 8.632, 3.491], [4.969, 9.11, 10.887], [0.479, 10.452, 5.138], [4.822, 0.88, 3.206], [4.48, 1.788, 9.524], [7.487, 5.974, 7.102], [6.183, 10.182, 4.738], [2.116, 10.873, 7.408], [0.484, 5.715, 6.109], [10.145, 10.039, 1.282]], "Si": [[7.602, 6.672, 5.613], [4.328, 4.274, 1.899]]}}, "structure_relaxed_by_dft": {"cubic_cell_side_angstrom": 11.247, "positions_angstrom": {"Bi": [[7.53, 5.714, 0.87], [10.714, 6.755, 3.981], [5.823, 9.033, 6.668], [8.616, 3.829, 6.101], [1.853, 4.034, 5.685], [3.489, 10.496, 9.123], [6.646, 1.03, 7.534], [8.013, 0.884, 0.346], [9.222, 9.867, 5.357], [0.465, 0.851, 7.966], [2.635, 8.579, 2.365], [1.911, 9.075, 5.785]], "Ge": [[8.134, 6.923, 8.504], [1.255, 7.898, 9.92], [4.961, 10.431, 3.607], [8.967, 8.75, 1.759], [11.065, 3.733, 2.378], [5.379, 6.66, 3.415], [8.893, 1.749, 3.633], [8.898, 10.268, 8.651], [11.078, 6.856, 7.231], [3.035, 5.584, 10.669], [11.153, 9.959, 11.072], [5.05, 7.661, 9.648], [1.49, 1.464, 0.709], [0.528, 0.831, 4.628], [0.229, 3.996, 10.53], [5.996, 8.694, 0.95], [8.523, 3.848, 9.535], [5.003, 3.969, 6.038], [3.675, 3.206, 8.703], [4.707, 1.886, 0.021], [3.675, 1.936, 3.888]], "O": [[1.243, 5.386, 10.224], [10.774, 8.114, 5.996], [10.357, 0.726, 3.598], [5.92, 0.686, 0.245], [6.054, 6.724, 5.018], [1.237, 8.081, 3.874], [8.394, 1.76, 5.319], [3.226, 1.36, 0.816], [10.101, 10.735, 7.373], [2.633, 7.383, 10.884], [10.1, 10.85, 9.955], [7.723, 0.269, 9.261], [3.745, 7.164, 3.443], [0.675, 4.809, 3.413], [3.325, 9.853, 4.118], [1.168, 7.393, 8.225], [5.52, 5.036, 2.732], [6.501, 7.506, 2.361], [8.009, 5.587, 9.824], [3.734, 5.136, 5.729], [7.608, 10.332, 7.095], [4.398, 6.019, 9.594], [6.23, 7.154, 11.187], [2.119, 1.165, 4.002], [4.847, 9.567, 2.056], [5.212, 3.347, 0.871], [8.649, 5.85, 4.714], [7.743, 1.2, 2.505], [3.952, 8.522, 8.439], [5.019, 10.877, 7.571], [10.598, 4.346, 0.784], [10.281, 3.751, 9.284], [8.971, 8.506, 8.907], [5.094, 3.678, 7.778], [6.593, 3.909, 5.379], [3.388, 5.337, 1.159], [9.092, 7.078, 1.223], [0.271, 1.88, 6.022], [1.345, 9.68, 9.744], [1.079, 11.035, 0.689], [11.178, 8.131, 11.056], [9.759, 6.171, 8.072], [7.959, 3.108, 8.068], [6.5, 7.778, 8.584], [7.527, 9.578, 1.039], [7.958, 3.085, 10.983], [0.764, 2.292, 2.06], [3.452, 3.393, 2.95], [0.932, 2.352, 10.532], [9.551, 3.372, 3.239], [3.296, 3.832, 10.277], [4.131, 2.447, 5.505], [7.983, 8.141, 6.029], [2.225, 3.115, 7.729], [9.235, 8.579, 3.483], [4.968, 9.118, 10.754], [0.451, 10.41, 5.115], [4.857, 0.887, 3.203], [4.47, 1.76, 9.47], [7.463, 5.902, 7.083], [6.241, 10.096, 4.688], [2.109, 10.877, 7.355], [0.457, 5.687, 6.06], [10.093, 9.983, 1.28]], "Si": [[7.578, 6.635, 5.608], [4.341, 4.258, 1.9]]}}, "run_times": ["r²SCAN response to a field in our DFT code, 8 runs (99 atoms): 30 to 40 s each on one H100.", "r²SCAN+rVV10 relaxation in our DFT code, 4 runs (99 atoms): 48 to 93 s each on 8 vCPUs (AMD EPYC).", "r²SCAN+rVV10 force constants in our DFT code, along moves proposed by the learned potential PET-MAD-S 1.6, 4 runs (99 atoms): 158 to 753 s each on 8 vCPUs (AMD EPYC, Intel Xeon)."]}